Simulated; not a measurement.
{"guest": "Pt", "face": "NiAl(100)", "about": "Pt in place of Ni, from the face inwards. That bears on whether it gathers at the face of a growing film of NiAl, or is buried in it. The face was cut from the crystal with a = 2.88 Å, with Al outermost.", "method": "Plane-wave PAW DFT in VASP 6.6.1, with its usual datasets at 450 eV. rev-vdW-DF2 made the structures, from the proposals of the learned potential PET-MAD. RPBE, BEEF-vdW and r²SCAN+rVV10 are single points on those, with all lengths scaled to each one's own lattice. The face is an ideal one, in a small cell with no other defect, and energies are electronic unless they say otherwise. The slab is Al40Ni32, 11.5 Å thick with its lowest 24 atoms held, in a cell of 0.66 nm² by 25 Å. Its k-mesh is 3×3 for structures and 4×4 shifted for energies, which are extrapolated from a Gaussian smearing of 0.2 eV, and have a dipole correction. The slab's runs have no spin, and each state was tested for a magnet from one start in rev-vdW-DF2. Against rev-vdW-DF2's, lengths are +1.3% in RPBE, +0.7% in BEEF-vdW, -0.7% in r²SCAN+rVV10. The guest is counted from solid Pt, and the atom that it replaces from ferromagnetic solid Ni, which needn't be in equilibrium with this compound.", "search": "One Ni atom was replaced in each of 2 of its planes. At each site, PET-MAD relaxed 32 starts up to 1.5 Å off the site, and DFT the lowest one or two that stayed within 2.4 Å of it and left the other atoms on theirs. Any structure in which whole planes of the film had slid was set aside, even if lower, since these values are for the unfaulted film. The guest may be lower between the atoms, on top of the face, or where a neighbour has filled the site, none of which is sought here, and nor is any barrier.", "known_errors": ["Our check against measurements, mostly quoted ones, had only lone atoms in pure metals, with no halogen and only two on a lattice site. It added the interstitials' zero-point energies. For the deepest H's energy against the enthalpy of solution in the bulk, in 14 cases (H), rev-vdW-DF2 was off by a mean 0.11 eV (24% of their mean size), and by 21% in the changes between them, which met our mark. The first figure is 42% in RPBE, 52% in BEEF-vdW and 23% in r²SCAN+rVV10. For the face's state against the deepest, beside the enthalpy of segregation, in 15 cases (C, S, Si and H), rev-vdW-DF2 was off by a mean 0.29 eV (23% of their mean size), and by 56% in the changes between them, which missed our mark. The first figure is 25% in RPBE, 25% in BEEF-vdW and 30% in r²SCAN+rVV10. Those on a lattice site were off by 0.70 eV (50%) and 0.75 eV (79%), against measurements that we had marked beforehand as weak.", "In random samples, the differences between a case's states and tops moved by a mean 0.01 eV (1% of their mean size) and at most 0.10 eV, in 174 cases, with two more k-points each way in rev-vdW-DF2. Lone atoms' formation energies then moved by a mean 0.01 eV (1% of their mean size) and at most 0.14 eV, in 171 cases. The Bader charges' grid wasn't tested.", "Our DFT code, a second code with its own datasets, differed on the energies between states and tops by a mean 0.02 eV (1% of their mean size) and at most 0.14 eV, in 122 cases, and in r²SCAN+rVV10 by a mean 0.02 eV (1% of their mean size) and at most 0.15 eV, in 122 cases. It didn't repeat the formation energies.", "On lattice sites, a larger slab moved those differences in rev-vdW-DF2 by a mean 0.11 eV (13% of their mean size) and at most 0.53 eV, in 18 cases, and the formation energies by a mean 0.09 eV (5% of their mean size) and at most 0.59 eV, in 20 cases.", "Between the atoms, a larger slab moved those differences in rev-vdW-DF2 by a mean 0.08 eV (4% of their mean size) and at most 0.37 eV, in 9 cases, and the formation energies by a mean 0.05 eV (4% of their mean size) and at most 0.20 eV, in 9 cases.", "With three times the starts, on the same potential, 1 of 119 states and 1 of 15 tops were new or over 0.05 eV lower."], "sites": [{"site_under_the_outermost_atoms_Å": 1.4, "the_guest_lies": "in the site", "formation_energy_eV": {"rev-vdW-DF2": -0.61, "RPBE": -0.68, "BEEF-vdW": -0.57, "r²SCAN+rVV10": -0.67, "range": "0.11 eV, 17% of their mean size", "signs": "agree"}, "energy_over_that_at_4.3_Å_eV": {"rev-vdW-DF2": -0.12, "RPBE": -0.13, "BEEF-vdW": -0.14, "r²SCAN+rVV10": -0.1, "range": "0.04 eV, 33% of their mean size", "signs": "agree"}, "in_rev-vdW-DF2": {"move_off_the_site_Å": 0.46, "height_over_the_clean_face's_outermost_atoms_Å": -0.9, "nearest_neighbours_Å": {"Al": [2.49, 2.49, 2.49, 2.49, 2.79, 2.79, 2.79, 2.79], "Ni": [2.9, 2.9, 2.9, 2.91]}, "bader_charge_e": -2.71, "largest_move_of_a_film_atom_Å": 0.27, "it_and_its_neighbours_Å": "Pt 0.00 0.00 -0.90; Al 0.00 2.27 0.12; Al 0.00 -2.27 0.11; Al 2.27 0.00 0.11; Al -2.27 0.00 0.12; Al -1.99 0.00 -2.85; Al 0.00 1.99 -2.85; Al 2.00 0.00 -2.85; Al 0.00 -2.00 -2.85; Ni -2.03 2.03 -1.35; Ni -2.03 -2.03 -1.35; Ni 2.03 2.03 -1.35; Ni 2.03 -2.03 -1.35"}}, {"site_under_the_outermost_atoms_Å": 4.3, "the_guest_lies": "in the site", "formation_energy_eV": {"rev-vdW-DF2": -0.5, "RPBE": -0.55, "BEEF-vdW": -0.43, "r²SCAN+rVV10": -0.57, "range": "0.14 eV, 27% of their mean size", "signs": "agree"}, "in_rev-vdW-DF2": {"move_off_the_site_Å": 0.05, "height_over_the_clean_face's_outermost_atoms_Å": -4.26, "nearest_neighbours_Å": {"Al": [2.57, 2.57, 2.57, 2.57, 2.58, 2.58, 2.58, 2.58], "Ni": [2.88, 2.88, 2.88, 2.88, 2.88, 2.89]}, "bader_charge_e": -2.74, "largest_move_of_a_film_atom_Å": 0.14, "it_and_its_neighbours_Å": "Pt 0.00 0.00 -4.26; Al 0.00 -2.09 -5.75; Al -2.09 0.00 -5.75; Al 0.00 2.09 -5.75; Al 2.09 0.00 -5.75; Al 2.11 0.00 -2.77; Al 0.00 2.11 -2.77; Al 0.00 -2.11 -2.77; Al -2.11 0.00 -2.77; Ni 2.03 -2.03 -4.27; Ni -2.03 2.03 -4.27; Ni -2.03 -2.03 -4.27; Ni 2.03 2.03 -4.27; Ni 0.00 0.00 -7.14; Ni 0.00 0.00 -1.37"}}], "doubts": ["Some of these results are doubtful; see the notes after them."], "notes_on_the_results": {"doubts": ["The clean slab may be a magnet, as its test with spin gave no usable energy."]}, "run_times": ["rev-vdW-DF2 single points on a crystal at several volumes in VASP, 3 runs (1 to 2 atoms): 353 to 381 s each on 16 vCPUs (AMD EPYC, Intel Xeon).", "RPBE single points on a crystal at several volumes in VASP, 3 runs (1 to 2 atoms): 21 to 41 s each on 16 vCPUs (AMD EPYC).", "BEEF-vdW single points on a crystal at several volumes in VASP, 3 runs (1 to 2 atoms): 380 to 467 s each on 16 vCPUs (AMD EPYC).", "r²SCAN+rVV10 single points on a crystal at several volumes in VASP, 3 runs (1 to 2 atoms): 86 to 132 s each on 16 vCPUs (AMD EPYC).", "a search with the learned potential PET-MAD, 3 runs (72 atoms): 48 to 57 s each on 16 vCPUs (AMD EPYC, Intel Xeon).", "rev-vdW-DF2 relaxation of a slab in VASP, with the learned potential PET-MAD choosing the steps, 4 runs (72 atoms): 341 to 722 s each on 16 vCPUs (AMD EPYC, Intel Xeon).", "rev-vdW-DF2 single point on a slab in VASP, with Bader's charges by critic2, 3 runs (72 atoms): 448 to 515 s each on 16 vCPUs (AMD EPYC, Intel Xeon).", "RPBE, BEEF-vdW and r²SCAN+rVV10 single points on a slab in VASP, 3 runs (72 atoms): 2,043 to 2,369 s each on 16 vCPUs (AMD EPYC, Intel Xeon).", "rev-vdW-DF2 test for spin in VASP, 3 runs (72 atoms): 2,046 to 5,121 s each on 16 vCPUs (AMD EPYC, Intel Xeon)."]}